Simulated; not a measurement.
{"formula": "Ag2GeTeS2", "space_group": "Imm2", "property": "dielectric response", "method": {"name": "r²SCAN perturbation theory for the field, and r²SCAN+rVV10 finite displacements for the vibrations, at 0 K", "program": "dft"}, "notes": ["In our tests on crystals that have gaps under 1.5 eV and no Pb or Bi, the electronic permittivity was up to 40% off.", "The indices and the reflectance, at normal incidence, hold well below the gap and above the vibrations, and the polarisability is by Clausius and Mossotti's relation. A single permittivity is a mean over directions, and the single index and the reflectance follow from the mean electronic permittivity. The principal indices are listed lowest first, and the birefringence is their spread.", "Tensors have x along a and y in the plane of a and b, and a Born tensor is that of the atom at its site's listed position, with a row for each direction of the field.", "The listed frequencies are harmonic, at Γ and transverse, with each degenerate set given once. Stability away from Γ wasn't calculated.", "The static permittivity is for a cell that keeps its shape, so it leaves out any part from a piezoelectric strain.", "The remaining notes are on the crystal's structure and ground state.", "The ground state's two gaps alone don't show whether spin–orbit coupling has inverted the bands.", "r²SCAN+rVV10 puts Cu's and Ag's filled d levels too high, so such a compound's gap is typically 0.6 to 1.1 eV too narrow, and can close."], "caution": "Some of these results are doubtful; see the notes after them.", "values": {"static_permittivity": 12.2, "electronic_permittivity": 9.28, "ionic_permittivity": 2.93, "refractive_index": 3.05, "principal_refractive_indices": [2.838, 3.01, 3.273], "birefringence": 0.434, "reflectance_below_the_gap": 0.256, "electronic_polarisability_Å3_per_formula_unit": 26.1, "static_permittivity_tensor": [[14.4, 0, 0], [0, 11.3, 0], [0, 0, 10.9]], "electronic_permittivity_tensor": [[10.7, 0, 0], [0, 8.06, 0], [0, 0, 9.06]], "born_charges_e": [{"site": "Ag", "mean": 1.13, "tensor": [[1.13, 0, 0], [0, 1.06, 0.07], [0, -0.23, 1.2]]}, {"site": "Ge", "mean": 2.94, "tensor": [[3.62, 0, 0], [0, 2.78, 0], [0, 0, 2.43]]}, {"site": "Te", "mean": -1.4, "tensor": [[-3.01, 0, 0], [0, -0.38, 0], [0, 0, -0.81]]}, {"site": "S", "mean": -1.9, "tensor": [[-1.44, 0, 0], [0, -2.26, -0.55], [0, -0.59, -2.01]]}], "infrared_active_frequencies_cm-1": [45, 55, 59, 98, 103, 147, 178, 204, 211, 220, 246, 376, 399], "permittivity_that_each_adds": [0.5, 0.03, 0.01, 0.14, 0.18, 0.0, 0.74, 0.0, 0.46, 0.11, 0.32, 0.16, 0.27], "other_optical_frequencies_cm-1": [25, 230], "highest_polar_longitudinal_frequency_cm-1": 419}, "structure": {"cell": {"a": 4.113, "b": 11.938, "c": 6.065}, "sites": [["Ag", "4d", 0, 0.3204, 0], ["Ge", "2a", 0, 0, 0.0779], ["Te", "2b", 0, 0.5, 0.3006], ["S", "4d", 0, 0.1577, 0.2643]], "relaxed_in": "r²SCAN+rVV10", "starting_structure": "a calculated one, made by putting other elements into a structure from the Materials Project or the Crystallography Open Database and relaxing it with the learned potential PET-OMat"}, "ground_state": {"method": "r²SCAN+rVV10", "program": "dft", "energy_above_hull_meV_per_atom": 37, "magnetic_order": "none"}, "notes_on_the_results": {"notes": ["The least direct gap is only 0.40 eV in r²SCAN, whose gaps are usually too narrow, so the electronic permittivity and the figures that follow from it may be too large. In our tests r²SCAN's ε∞ was 7% above measurement in GaAs, but 29% in Cu₂O, whose band edge has d states.", "Of the 2.93 that the ions add to the mean permittivity, 0.74 comes from the vibration at 178 cm⁻¹ (kinetic energy 65% Ge and 34% Te), 0.50 from that at 45 cm⁻¹ (69% Ag, 16% Ge and 11% S) and 0.46 from that at 211 cm⁻¹ (84% S and 14% Ag). The polar vibrations' mean frequency, weighted by what each adds and taken over inverse squares, is 94 cm⁻¹.", "The lowest optical vibration's kinetic energy is 87% Ag and 13% S, and the highest one's 66% S and 34% Ge.", "Spin–orbit coupling may invert the bands, and these values, which leave it out, could then be far off."], "on_the_method": {"known_error": "In our tests against measurements, in r²SCAN, electronic permittivities over 5, in transition metals' compounds, were typically 16% too high (12 crystals), and static ones under 20 in those compounds were 13% off (10, mostly measured at room temperature)."}}, "run_times": {"this_property": ["r²SCAN+rVV10 finite-difference Γ-point phonons with their ground state (6 atoms, 240 k-points): 54 s on 16 vCPUs (AMD EPYC).", "r²SCAN DFPT permittivity and Born charges with their ground state (6 atoms, 240 k-points, further k-points of its own for the field's response): 43 s on 16 vCPUs (AMD EPYC).", "Together these used 26 vCPU-minutes."]}}